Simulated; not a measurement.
{"formula": "AgIn3As2S2", "space_group": "P-4m2", "property": "infrared spectrum", "method": {"name": "r²SCAN+rVV10, from the harmonic vibrations at Γ and the Born charges, with the response to a field in r²SCAN", "program": "dft", "known_error": "In our tests of r²SCAN on 200 measured infrared and Raman lines of 41 crystals, half of the frequencies were within 1.6% and nine in ten within 7%, soft ones worst, but no intensity was compared with a measurement."}, "notes": ["By symmetry, the optical modes are 3A1, seen in Raman spectra alone; and 4B2 + 7E, seen in both Raman and infrared spectra.", "Only a few kinds of bond are examined in naming a mode's motion, so it may also stretch others.", "The lines are at their harmonic, transverse frequencies. Stability away from Γ wasn't calculated. Intensities are areas, averaged over directions and for a mole of the formula as it's written. A relative one has the largest as 100, and is null where symmetry forbids the line. Brackets give the direction of the field that is absorbed. Only the main shares of the kinetic energy are given.", "The remaining notes are on the crystal's structure and ground state.", "r²SCAN+rVV10 puts Cu's and Ag's filled d levels too high, so such a compound's gap is typically 0.6 to 1.1 eV too narrow, and can close."], "caution": "Some of these results are doubtful; see the notes after them.", "values": {"infrared_active_lines": 11, "strongest_line_cm-1": null}, "structure": {"cell": {"a": 4.205, "c": 11.831}, "sites": [["Ag", "1a", 0, 0, 0], ["In", "1d", 0, 0, 0.5], ["In", "2f", 0.5, 0.5, 0.2386], ["As", "2g", 0, 0.5, 0.3689], ["S", "2g", 0, 0.5, 0.8788]], "relaxed_in": "r²SCAN+rVV10", "starting_structure": "a calculated one, made by putting other elements into a structure from the Materials Project or the Crystallography Open Database and relaxing it with the learned potential PET-OMat"}, "ground_state": {"method": "r²SCAN+rVV10", "program": "dft", "energy_above_hull_meV_per_atom": 42, "magnetic_order": "none"}, "notes_on_the_results": {"notes": ["In r²SCAN+rVV10 the least direct gap is only 0.18 eV, under our limit of 0.3 eV, below which the response to a field may not be converged. So the spectrum's numbers are only as calculated, and none but the number of lines counts as a value.", "The second strongest line, at 276 cm⁻¹, is 95% as strong as the strongest, so a small error could make them change places.", "The Born charges, as means over directions and each element's atoms, are 1.36 for Ag, 2.61 for In, −2.18 for As and −2.41 for S. A line's dipole needn't follow from the mean Born charges, since their principal values run from 1.89 to 2.98 for In and from −3.32 to −1.70 for S."]}, "run_times": {"this_property": ["r²SCAN+rVV10 finite-difference Γ-point phonons with their ground state (8 atoms, 196 k-points): 96 s on 16 vCPUs (AMD EPYC).", "r²SCAN DFPT permittivity and Born charges with their ground state (8 atoms, 196 k-points, 2,166-point k-mesh for the density and further k-points of its own for the field's response): 88 s on 16 vCPUs (AMD EPYC).", "Together these used 49 vCPU-minutes."]}}